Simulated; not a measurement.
{"formula": "SnF4", "space_group": "P2_1/c", "property": "Bader charges", "method": {"name": "r²SCAN+rVV10, with Bader's analysis of the density", "program": "our DFT code", "known_error": "In our tests on over 100 crystals, our DFT code's and VASP's mean charges of an element differed by 0.01 e in the median, and by about 0.3 e at most, in perchlorates, where our DFT code's match a calculation with all the electrons."}, "notes": ["Sites are numbered by element in the order of the structure's list, and are given only where an element's atoms differ by 0.05 e or more.", "A Bader charge is not an oxidation state: in a salt it's usually smaller, and in an alloy it also counts how the atoms share the space.", "Our own script averages the atoms' charges, and gives any maximum of the density on a bond between two like atoms of a non-metal or metalloid to those atoms.", "The values leave out spin–orbit coupling.", "The remaining notes are on the crystal's structure and ground state.", "The gap of a halide in r²SCAN+rVV10 is typically 25 to 35% too narrow, by our tests."], "caution": "The crystal's structure or ground state is in some doubt; see the notes after the results.", "values": {"mean_charges_e": {"Sn": 2.84, "F": -0.71}, "charges_of_unlike_sites_e": {"F1": -0.74, "F2": -0.68}, "mean_basin_volumes_Å3": {"Sn": 9.5, "F": 14.4}}, "structure": {"cell": {"a": 5.221, "b": 5.136, "c": 5.758, "beta": 119.83}, "sites": [["Sn", "2a", 0, 0, 0], ["F", "4e", 0.1174, 0.1872, 0.3524], ["F", "4e", 0.3761, 0.6512, 0.6401]], "relaxed_in": "r²SCAN+rVV10", "starting_structure": "a calculated one from the Open Quantum Materials Database"}, "ground_state": {"method": "r²SCAN+rVV10", "program": "our DFT code", "energy_above_hull_meV_per_atom": 30, "magnetic_order": "none"}, "notes_on_the_results": {"notes": ["The remaining notes are on the crystal's structure and ground state.", "Started from a learned potential's guess instead, DFT relaxes the crystal into another form, with space group I4/mmm and 12.66 Å³ per atom, which is 30 meV per atom lower.", "The crystal lies 30 meV per atom above another structure of this formula, a measured one (COD 1528582) in space group I4/mmm."]}, "run_times": {"this_property": ["Our DFT code, r²SCAN+rVV10 single point with Bader charges (10 atoms, 288 k-points): 30 s on 4 vCPUs (Intel Xeon)."]}}